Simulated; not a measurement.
{"formula": "C15H14N3O2Pd", "space_group": "P-1", "property": "refractive index and optical absorption", "method": {"name": "r²SCAN+rVV10 by independent particles, moved to HSE06's gap, without excitons, local fields, phonons or spin–orbit coupling", "program": "dft", "known_error": "In our tests on three crystals of molecules or rare-gas atoms the refractive index was 6 to 9% too high, partly because their relaxed cells are denser than the measured ones."}, "notes": ["If this gap lies between the filled and the empty d levels of Pd, excitations within that shell can absorb light far below it.", "The onsets rest on HSE06's gap, which is too narrow in such crystals, and leave out excitons, which lower a real edge and so take back much of that error, or reverse it. In our two tests, that gap lay 0.3 and 0.4 eV above the measured edge of absorption.", "Coordinates of k are in the reciprocal axes of the conventional cell."], "caution": "The crystal's structure or ground state is in some doubt; see the notes after the results.", "structure": {"cell": {"a": 6.218, "b": 10.137, "c": 11.028, "alpha": 86.79, "beta": 80.43, "gamma": 77.74}, "sites": [["N", "2i", -0.0047, 0.389, 0.2833], ["N", "2i", 0.15, 0.509, 0.6718], ["N", "2i", 0.1434, 0.3314, 0.353], ["H", "2i", 0.0418, 0.1065, 0.5338], ["H", "2i", 0.0142, 0.4443, 0.9055], ["H", "2i", 0.0277, 0.1891, 0.1917], ["H", "2i", 0.1404, 0.7316, 0.4486], ["H", "2i", 0.1201, 0.7626, 0.0179], ["H", "2i", 0.2208, 0.8746, 0.3655], ["H", "2i", 0.1679, 0.6608, 0.2168], ["H", "2i", 0.2513, 0.0257, 0.6863], ["H", "2i", 0.255, 0.3437, 0.058], ["H", "2i", 0.2432, 0.9816, 0.0931], ["H", "2i", 0.2995, 0.6593, 0.9034], ["H", "2i", 0.3514, 0.8182, 0.9296], ["H", "2i", 0.3895, 0.1286, 0.847], ["H", "2i", 0.409, 0.5565, 0.367], ["Pd", "2i", 0.1667, 0.4165, 0.5112], ["C", "2i", 0.1309, 0.8402, 0.4506], ["C", "2i", 0.1937, 0.4204, 0.8797], ["C", "2i", 0.1886, 0.1441, 0.2163], ["C", "2i", 0.2673, 0.2085, 0.3054], ["C", "2i", 0.2875, 0.4482, 0.7594], ["C", "2i", 0.2939, 0.7306, 0.9753], ["C", "2i", 0.3107, 0.0269, 0.1612], ["C", "2i", 0.33, 0.3641, 0.9646], ["C", "2i", 0.3476, 0.6384, 0.1886], ["C", "2i", 0.4074, 0.9775, 0.7153], ["C", "2i", 0.4343, 0.8116, 0.5577], ["C", "2i", 0.4381, 0.6675, 0.0681], ["C", "2i", 0.4725, 0.1424, 0.3426], ["C", "2i", 0.4836, 0.0351, 0.8057], ["C", "2i", 0.5177, 0.419, 0.7257], ["O", "2i", 0.2235, 0.8725, 0.5539], ["O", "2i", 0.4685, 0.2707, 0.5216]], "relaxed_in": "r²SCAN+rVV10", "starting_structure": "a measured one from the Crystallography Open Database"}, "values": {"refractive_index_at_long_wavelengths": 1.96, "electronic_permittivity": 3.86, "refractive_index_at_589_nm": 2.13, "refractive_index_at_589_nm_by_polarisation": {"at 43° from b": 1.71, "at 21° from c": 2.05, "at 46° from a": 2.56}, "birefringence_at_long_wavelengths": 0.57, "birefringence_at_589_nm": 0.853, "abbe_number": null, "onset_of_direct_absorption_at_1_per_μm_eV": 2.59, "onset_above_band_gap_eV": 0.06, "onset_of_direct_absorption_at_10_per_μm_eV": 2.77, "direct_absorption_at_589_nm_per_μm": 0, "efficiency_of_an_ideal_solar_cell_0.5_μm_thick_by_direct_absorption_percent": 9.4}, "ground_state": {"method": "r²SCAN+rVV10", "program": "dft", "energy_above_hull_meV_per_atom": 258, "magnetic_order": "none"}, "notes_on_the_results": {"notes": ["Every transition is moved up by 0.81 eV, which makes the least direct gap 2.58 eV, as in HSE06. The band gap in HSE06 is 2.53 eV, and without phonons nothing is absorbed between the two.", "The transition across r²SCAN+rVV10's least direct gap, at the zone-boundary point k = (0, 0.5, 0), is forbidden or nearly so: its Kane energy 2|p|²/m is under 0.01 eV. The first transition at that point whose mean Kane energy is 1 eV or more lies 1.09 eV higher.", "Some polarisation reaches 1 per μm at 2.58 eV, and at 3.11 eV all of them do, a spread of 0.53 eV. The first polarisation lies at 51° from a and the last at 36° from b, 89° apart. In between, the strongest absorption falls back to 0.51 per μm, at 2.71 eV.", "Up to 10 eV, the mean ε₂, smoothed by 0.1 eV, has 6 peaks, of which the lowest in energy and the most prominent are 3.4 at 2.9 eV, 4.4 at 3.5 eV, 2.6 at 4.5 eV and 3.5 at 5.9 eV.", "The mean index rises by 0.2977 from 656 to 486 nm, for an Abbe number of 3.8, which doesn't count, since the crystal absorbs at or near those wavelengths.", "Sunlight (AM1.5G) offers 5.8 mA/cm² above the band gap of 2.53 eV, of which a film 500 nm thick on a mirror, with no reflection at its front, absorbs 4.6. With only the radiative loss of a perfect absorber with that gap, a film's efficiency would be 9.4%.", "The remaining notes are on the crystal's structure and ground state.", "Its volume ends 6% smaller and its cell's a ends 6% shorter than in the measured structure from which it began. The calculation leaves out thermal and zero-point expansion.", "In our tests on crystals of molecules, so narrow a gap in r²SCAN+rVV10 was typically 25 to 40% narrower than HSE06's."]}, "run_times": {"this_property": ["HSE06 single point with band energies (70 atoms, 16 k-points, bands at 4 k-points): 54 s on 32 vCPUs (Intel Xeon).", "r²SCAN+rVV10 single point with independent-particle optics (70 atoms, 32 k-points, 294 bands, k·p interpolation between the k-points): 1.8 min on 16 vCPUs (Intel Xeon).", "r²SCAN+rVV10 single point with independent-particle optics (70 atoms, 32 k-points, 1 k-point for the optics, 100 empty bands): 65 s on 16 vCPUs (Intel Xeon).", "Together these used 75 vCPU-minutes."]}}